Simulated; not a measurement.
{"formula": "Mg2SnS4", "space_group": "P4_122", "property": "Bader charges", "method": {"name": "r²SCAN, with Bader's analysis of the density", "program": "our DFT code", "known_error": "In our tests on over 100 crystals, our DFT code's and VASP's mean charges of an element differed by 0.01 e in the median, and by about 0.3 e at most, in perchlorates, where our DFT code's match a calculation with all the electrons."}, "notes": ["Sites are numbered by element in the order of the structure's list, and are given only where an element's atoms differ by 0.05 e or more.", "A Bader charge is not an oxidation state: in a salt it's usually smaller, and in an alloy it also counts how the atoms share the space.", "Our own script averages the atoms' charges, and gives any maximum of the density on a bond between two like atoms of a non-metal or metalloid to those atoms.", "The values leave out spin–orbit coupling.", "The remaining notes are on the crystal's structure and ground state.", "The gap in r²SCAN is typically 20 to 30% too narrow, by our tests."], "structure": {"cell": {"a": 7.545, "c": 10.619}, "sites": [["Mg", "4a", 0, 0.2401, 0], ["Mg", "4c", 0.2529, 0.2529, 0.375], ["Sn", "4b", 0.5, 0.236, 0], ["S", "8d", 0.0136, 0.252, 0.7554], ["S", "8d", 0.253, 0.4789, 0.9913]], "relaxed_in": "r²SCAN", "starting_structure": "a calculated one from the Alexandria database"}, "values": {"mean_charges_e": {"Mg": 1.69, "Sn": 1.75, "S": -1.28}, "charges_of_unlike_sites_e": {"S1": -1.36, "S2": -1.21}, "mean_basin_volumes_Å3": {"Mg": 6.1, "Sn": 14.5, "S": 31.1}}, "ground_state": {"method": "r²SCAN", "program": "our DFT code", "energy_above_hull_meV_per_atom": 12, "magnetic_order": "none"}, "run_times": {"this_property": ["Our DFT code, r²SCAN single point with Bader charges (28 atoms, 64 k-points): 53 s on 4 vCPUs (AMD EPYC)."]}}